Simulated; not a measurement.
{"formula": "V4As2N", "space_group": "Pbam", "property": "relaxed structure and formation energy", "method": {"name": "r²SCAN", "program": "dft", "known_error": "On magnetic metals in our tests, it missed measured formation enthalpies by 0.08 eV per atom and volumes by 2% on average. Its competing phases and elements may have used any of our builds. Put on one zero, their energies agreed within 0.13 meV per atom in nine of ten, but about one magnetic run in fifty ended in another state."}, "notes": ["A learned potential took the relaxation's first steps, and DFT finished it. No distortion of lower symmetry was looked for, except any that an order of spins or orbitals brings, so the crystal may be unstable against one.", "The hull is built from a list of measured and predicted phases of these elements, in the same method. Most of those were relaxed by a learned potential and then loosely by DFT, which in a few left the potential's cell as it was.", "In our tests the cohesive energies of 22 transition metals missed by 0.4 eV per atom on average, and a compound carries its elements' errors in proportion.", "The states at the Fermi level are averaged over about 0.1 eV.", "A label such as V1 counts that element's sites, in the structure's order.", "The formation energy is relative to bcc V, black As (not its usual form) and N₂ molecules.", "Our list of phases has no other structure of this formula, so none was compared.", "r²SCAN can give a metal moments that are too large, or that the real one lacks, and can choose the wrong order."], "caution": "Some of these results are doubtful; see the notes after them.", "values": {"formation_energy_eV_per_atom": -0.753, "energy_above_hull_meV_per_atom": 92, "cohesive_energy_eV_per_atom": 4.93, "band_gap_eV": 0.0, "states_at_fermi_level_per_eV_per_atom": 0.63, "unenhanced_sommerfeld_coefficient_mJ_per_K2_per_mol_of_atoms": 1.49, "density_g_per_cm3": 6.73, "volume_Å3_per_atom": 12.96, "magnetic_order": "ferrimagnetic", "kind_of_order_is_decided_in_this_method": false, "net_moment_μB_per_formula_unit": 0.62, "dimensions_of_bonding": 3, "is_polar": false, "nearest_neighbours_Å": {"V–N": 1.97, "V–As": 2.47}, "neighbours": {"V1": "2 N at 2.06 Å (99° apart), 3 As (1 at 2.50, 1 at 2.57 and 1 at 2.68 Å) and 9 V at 2.67 to 3.13 Å", "V2": "1 N at 1.97 Å, 4 As (2 at 2.47 and 2 at 2.49 Å) and 10 V at 2.75 to 3.30 Å", "As": "7 V at 2.47 to 2.68 Å and 1 As at 2.89 Å", "N": "6 V (2 at 1.97 and 4 at 2.06 Å)"}, "lowest_mixture_of_other_formulas": [{"formula": "VAs", "space_group": "Cmcm", "share_of_atoms": 0.571, "formation_energy_eV_per_atom": -0.658, "structure_is_from": "the Materials Project"}, {"formula": "V2N", "space_group": "P-31m", "share_of_atoms": 0.429, "formation_energy_eV_per_atom": -1.094, "structure_is_from": "the Materials Project"}], "energy_above_that_mixture_meV_per_atom": 92}, "structure": {"cell": {"a": 6.261, "b": 9.262, "c": 3.13}, "sites": [["V", "4g", 0.1846, 0.0724, 0], ["V", "4h", 0.1301, 0.8065, 0.5], ["As", "4g", 0.0669, 0.3509, 0], ["N", "2b", 0, 0, 0.5]], "relaxed_in": "r²SCAN", "before_relaxation": {"source": "a calculated one from the Alexandria database", "space_group": "Pbam", "cell": {"a": 6.311, "b": 9.24, "c": 3.127}, "sites": [["V", "4g", 0.1813, 0.0707, 0], ["V", "4h", 0.1367, 0.8073, 0.5], ["As", "4g", 0.0627, 0.3528, 0], ["N", "2b", 0, 0, 0.5]]}}, "notes_on_the_results": {"notes": ["Through its 3 As and 2 N, V1 shares edges with 8 V, and corners with 12 V (V–N/As–V 99 to 180°). Through its 4 As and 1 N, V2 shares edges with 10 V, and corners with 9 V (V–N/As–V 133 to 180°).", "The magnetic order is undecided, since the lowest states are too close to rank with confidence."]}, "run_times": {"relaxation_and_ground_state": ["The learned potential PET-OMat, first guess at the structure, which DFT may not use (14 atoms): 9 s on 4 vCPUs (AMD EPYC).", "r²SCAN single point, 4 runs (14 atoms, spin-polarised): from 67 s (48 k-points) to 9.7 min (192 k-points, light settings) on 4 vCPUs (Intel Xeon), summing to 27 min.", "r²SCAN single point, 4 runs (14 atoms, 192 k-points, spin-polarised, light settings): 78 to 99 s each on 16 vCPUs (Intel Xeon), summing to 5.7 min.", "r²SCAN relaxation, 3 runs: from 13 s (14 atoms, 216 k-points, 6 steps) to 62 s (28 atoms, 100 k-points, spin-polarised, 5 steps) on 16 vCPUs (Intel Xeon), summing to 1.8 min.", "r²SCAN single point, 8 runs (14 atoms, 192 k-points, light settings): from 18 s to 1.9 min (spin-polarised) on 4 vCPUs (Intel Xeon), summing to 7.5 min.", "r²SCAN single point, 37 runs: from 15 s (14 atoms, 192 k-points, spin-polarised, light settings) to 2.0 min (28 atoms, 96 k-points, spin-polarised, light settings) on 16 vCPUs (Intel Xeon), summing to 21 min.", "r²SCAN single point with band energies (14 atoms, 480 k-points, bands at 240 k-points, spin-polarised): 77 s on 16 vCPUs (Intel Xeon).", "Together these used 10 vCPU-hours."]}}